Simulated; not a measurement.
{"formula": "Tl2ThBr6", "space_group": "P2_1/c", "property": "Bader charges", "method": {"name": "r²SCAN+rVV10, with Bader's analysis of the density", "program": "our DFT code", "known_error": "In our tests on over 100 crystals, our DFT code's and VASP's mean charges of an element differed by 0.01 e in the median, and by about 0.3 e at most, in perchlorates, where our DFT code's match a calculation with all the electrons."}, "notes": ["A Bader charge is not an oxidation state: in a salt it's usually smaller, and in an alloy it also counts how the atoms share the space.", "Our own script averages the atoms' charges, and gives any maximum of the density on a bond between two like atoms of a non-metal or metalloid to those atoms.", "The values leave out spin–orbit coupling.", "The remaining notes are on the crystal's structure and ground state.", "Without spin–orbit coupling, the gap in r²SCAN+rVV10 of a halide of Tl or Pb is typically about 10% too narrow.", "With spin–orbit coupling a gap in r²SCAN+rVV10 is usually too narrow, so it needn't be nearer the real one than the gap without."], "caution": "The crystal's structure or ground state is in some doubt; see the notes after the results.", "structure": {"cell": {"a": 7.4, "b": 8.159, "c": 12.731, "beta": 123.93}, "sites": [["Tl", "4e", 0.2796, 0.0888, 0.7508], ["Th", "2a", 0, 0, 0], ["Br", "4e", 0.1616, 0.019, 0.2607], ["Br", "4e", 0.2293, 0.7009, 0.0467], ["Br", "4e", 0.3649, 0.1845, 0.0467]], "relaxed_in": "r²SCAN+rVV10", "starting_structure": "a calculated one from the Alexandria database"}, "values": {"mean_charges_e": {"Tl": 0.71, "Th": 2.44, "Br": -0.64}, "mean_basin_volumes_Å3": {"Tl": 31.7, "Th": 21.0, "Br": 38.9}}, "ground_state": {"method": "r²SCAN+rVV10", "program": "our DFT code", "energy_above_hull_meV_per_atom": 19, "magnetic_order": "none"}, "notes_on_the_results": {"notes": ["The remaining notes are on the crystal's structure and ground state.", "The crystal's relaxation moved far from the starting structure.", "The crystal lies 19 meV per atom above another structure of this formula, one built by analogy with a form of In₂ThBr₆, in space group C2/c."]}, "run_times": {"this_property": ["Our DFT code, r²SCAN+rVV10 single point with Bader charges (18 atoms, 72 k-points): 17 s on 16 vCPUs (AMD EPYC)."]}}